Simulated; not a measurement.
{"formula": "BaGeF6", "space_group": "R-3m", "property": "point defect", "of": {"defect": "Al on Ge's site"}, "method": {"name": "r²SCAN supercell at one k-point, searched from several starting structures in PBEsol, relaxed in VASP, given its energies by single points in our DFT code, corrected for its size, and set against HSE06's band edges", "program": "VASP 6.6.1 for the supercells' structures, with our DFT code for their energies, our DFT code for the band edges and the permittivity, and pydefect 0.10.1 for the correction", "known_error": "Twenty-four acceptors' levels were 0.26 eV from measured ones on average, and mostly too deep, and localised holes were up to 0.8 eV too deep; formation energies were 0.5 eV off for Schottky and Frenkel pairs, nearly all in halides, and a like calculation of neutral oxygen vacancies was 0.8 eV off. All those tests but the oxygen vacancies' had VASP's energies for the supercells, and not our DFT code's. The cells weren't relaxed again in our DFT code, which would usually change the energies only slightly. A capture's relaxation and emission peak are more sensitive to that."}, "notes": ["Charges from +1 to −1 were calculated, in a supercell of 64 atoms whose images lie 9.7 Å apart. There, at one mean-value k-point, away from Γ, VASP relaxed eight defect structures with PBEsol, and then, with r²SCAN, the best at each charge that the defect held. A relaxation stops, often at its first step in the second functional, once it is predicted to gain under 4 meV more in the first or 8 meV in the second, and that gain is counted. One that runs out of steps may have up to 50 meV left. The size correction (after Kumagai and Oba) uses a static permittivity of 7.4 to 7.7 by axis.", "The remaining notes are on the crystal's structure and ground state.", "The gap of a halide in r²SCAN is typically 25 to 35% too narrow, by our tests."], "caution": "Some of these results are doubtful; see the notes after them.", "structure": {"cell": {"a": 7.341, "c": 7.107}, "sites": [["Ba", "3a", 0, 0, 0], ["Ge", "3b", 0, 0, 0.5], ["F", "18h", 0.1137, 0.8863, 0.6515]], "relaxed_in": "r²SCAN", "starting_structure": "a measured one from the Crystallography Open Database"}, "values": {"host_band_gap_eV": 8.56, "stable_charges": [0, -1], "further_charges_may_be_stable": true, "transition_levels": [{"charges": "0/-1", "above_valence_band_eV": 2.85, "below_conduction_band_eV": 5.71, "kind": "hole localised at the defect"}], "formation_energy_with_fermi_level_at_valence_band_top_eV": {"0": 0.6, "-1": 3.45}, "formation_energy_with_fermi_level_in_mid_gap_eV": -0.83, "growth_for_these_energies": {"favours_the_defect": "most", "chemical_potentials_from_elements_at_0_K_eV": {"Al": -12.21, "Ge": -9.6}, "in_equilibrium_with": ["F₂ gas at 1000 K and 1 bar", "solid BaAlF₅ from the Materials Project"]}, "unpaired_electrons": {"0": 1, "-1": 0}, "capture_of_a_carrier": {"charge_before": 0, "captures": "electron", "zero_phonon_line_eV": 5.71, "relaxation_energy_eV": 2.68, "mean_phonon_energy_meV": 55, "huang_rhys_factor": 48.5, "classical_barrier_to_nonradiative_capture_eV": 0.86, "emission_peak_if_radiative_eV": 3.04, "emission_width_at_300_K_eV": 1.02}}, "ground_state": {"method": "r²SCAN", "program": "our DFT code", "energy_above_hull_meV_per_atom": 0, "magnetic_order": "none"}, "notes_on_the_results": {"notes": ["Aligned by the mean electrostatic potential, HSE06's valence-band top lies 1.14 eV below r²SCAN's, and its conduction-band bottom 0.42 eV above r²SCAN's, whose gap is 7.00 eV with the supercell's settings. Unless it is said below, a deep level stays put while those edges move, so its depth changes by that edge's shift.", "The formation energies and levels are from single points in our DFT code with r²SCAN, at the same k-point, on the structures that VASP relaxed: the perfect cell's and the defect's at charges of +1, 0 and −1, and also as the trapped hole distorts it. The elements' energies are our DFT code's too, as the chemical potentials are. The structures, the spins, the orbitals that decide which states count and the relaxation that follows a capture are VASP's. So are r²SCAN's own gap and band edges above, and the energy by which the perfect crystal traps a carrier, which therefore compares only roughly with the energies here.", "At the level (0/−1) the hole is localised on a pair of F that were 2.61 Å apart. Its energy is taken from the orbital that it empties, in the distorted cell with that orbital filled, since r²SCAN would spread it out, and moves with the valence-band top from r²SCAN to HSE06. It isn't known whether the defect can turn positive, since no starting structure put a second hole into the first one's distortion.", "At a charge of −1, it has 6 F at 1.81 Å, where Ge had 6 F at 1.80 Å. At a charge of 0 the defect has the localised hole. It is shared by two F, which close from 2.61 to 1.99 Å and hold 50% and 48% of its orbital.", "At a charge of 0 the defect can capture an electron from the conduction-band bottom, which frees 5.71 eV. The atoms then move, by 5.0 amu^½ Å in mass-weighted distance, and give 2.68 eV to phonons, so the emission peaks at 3.04 eV. Of that relaxation, 0.70 eV is the correction for the cell's size, mostly for the ions' polarisation beyond it. The motion and its forces are only those within the cell. By the forces that set off that motion, the phonons' mean energy is 55 meV, and so the Huang–Rhys factor is 48. That makes the band 0.91 eV wide at half its height in the cold, and 1.02 eV at 300 K. The two states' parabolas cross 0.86 eV up, which is the classical barrier to capture without light. Any error in HSE06's gap passes into these energies. Stiff modes rule the phonons' mean energy, so the Huang–Rhys factor is a lower bound. The electron is taken from its band's edge, though by this method it first traps itself in this crystal, by 1.64 eV, which would lower the zero-phonon line by as much. In our tests in GaN, this method's emission peaks were 0.15 to 0.9 eV too low.", "By this method a hole also traps itself in the perfect crystal, by 1.33 eV, so no more than the rest of its depth binds it to the defect.", "F₂ is taken as no richer than at 1000 K and 1 bar, and all else is at 0 K. With the Fermi level less than 5.11 eV below the conduction-band bottom its energy is below zero, so it would form until it had pushed the Fermi level back.", "Only the nearest neighbours are listed, so longer bonds may be left out. HSE06 often makes so wide a gap too narrow, by a few tenths of an eV or, in the widest, by over 2 eV, so levels may lie further from one edge or both than is given, and one just inside the true gap may be missed. The edges' error also passes into the formation energies of charged states, and of those with a shallow or localised carrier."]}, "run_times": {"this_property": ["Our DFT code, r²SCAN single point, 6 runs: from 8 s (8 atoms, 100 k-points) to 45 s (64 atoms, 1 k-point, spin-polarised) on 4 vCPUs, summing to 2.5 min.", "Our DFT code, HSE06 single point (8 atoms, 54 k-points): 12 s on 16 vCPUs (AMD EPYC).", "Our DFT code, r²SCAN single point with band energies, 2 runs (8 atoms, 160 k-points): 5 s (bands at 18 k-points) and 9 s (bands at 4 k-points) on 4 vCPUs.", "Our DFT code, r²SCAN DFPT Γ-point phonons, permittivity and Born charges with their ground state (8 atoms, 100 k-points, further k-points of its own for the field's response): 12 s on 16 vCPUs (AMD EPYC).", "pydefect, finite-size charge corrections, 16 runs: 2 to 3 s each on 4 vCPUs (AMD EPYC), summing to 43 s.", "Its runs, timed or not, include those on the perfect crystal, and any on an element, but not those behind its hull of competing phases."]}}